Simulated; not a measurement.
{"formula": "ScNbO4", "space_group": "I4_1/a", "property": "elastic stiffness", "method": {"name": "r²SCAN, from the stresses under strains of about 1% with the atoms relaxed, at 0 K", "program": "dft", "known_error": "In our tests of r²SCAN on semiconductors and insulators without moments, the bulk modulus was typically 6% from the measured one (167 crystals), and the shear modulus 4%, mostly too high (57)."}, "notes": ["The constants are the independent ones, in Voigt's notation, with x along a and y in the plane of a and b.", "The remaining notes are on the crystal's structure and ground state.", "In a wide-gap oxide of Ti, V, Nb, Ta, Mo or W, the gap in r²SCAN is typically 0 to 15% below the measured edge of absorption, by our tests."], "structure": {"origin_choice": 2, "cell": {"a": 4.997, "c": 10.503}, "sites": [["Sc", "4a", 0, 0.25, 0.125], ["Nb", "4b", 0, 0.25, 0.625], ["O", "16f", 0.2002, 0.0056, 0.2838]], "relaxed_in": "r²SCAN", "starting_structure": "a guess, made by putting other elements into another crystal's structure, and relaxing or resizing it with learned potentials"}, "values": {"bulk_modulus_GPa": null, "shear_modulus_GPa": null, "young_modulus_GPa": null, "poisson_ratio": null, "elastically_stable": false, "elastic_constants_GPa": {"C11": 345, "C12": 141, "C13": 74.7, "C33": 247, "C44": 20.3, "C66": -5.4, "C16": 42.8}, "density_g_per_cm3": 5.11}, "ground_state": {"method": "r²SCAN", "program": "dft", "energy_above_hull_meV_per_atom": 30, "magnetic_order": "none"}, "notes_on_the_results": {"notes": ["The crystal is mechanically unstable, and has no moduli: a strain in the proportions ε₁ = −0.2, ε₂ = 0.2, ε₆ = 1 lowers its energy.", "The remaining notes are on the crystal's structure and ground state.", "The crystal lies 30 meV per atom above another structure of this formula, one from the Materials Project in space group P2/c."]}, "run_times": {"this_property": ["r²SCAN relaxation in a fixed cell for the elastic constants, 4 runs (12 atoms, 128 k-points): from 9 s (4 steps) to 14 s (5 steps) on 16 vCPUs (AMD EPYC), summing to 46 s.", "r²SCAN relaxation in a fixed cell for the elastic constants (12 atoms, 128 k-points, 1 step): 7 s on 4 vCPUs (AMD EPYC).", "Together these used 13 vCPU-minutes."]}}